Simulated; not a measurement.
{"formula": "Ta3WIr4", "space_group": "Pmmm", "property": "Mössbauer parameters", "of": {"nucleus": "193Ir"}, "method": {"name": "r²SCAN", "program": "dft", "known_error": "These runs use's own PAW data, which differ from the ground state's."}, "notes": ["Spin–orbit coupling is left out, which can move the gradients at and beside Ta, W and Ir. In our tests it moved some heavy elements' by next to nothing, and Bi's in Bi₂Se₃ by over half."], "caution": "Some of these results are doubtful; see the notes after them.", "structure": {"cell": {"a": 3.874, "b": 4.003, "c": 8.051}, "sites": [["Ta", "1a", 0, 0, 0], ["Ta", "2r", 0, 0.5, 0.2622], ["W", "1c", 0, 0, 0.5], ["Ir", "1f", 0.5, 0.5, 0], ["Ir", "1h", 0.5, 0.5, 0.5], ["Ir", "2s", 0.5, 0, 0.2527]], "relaxed_in": "r²SCAN", "starting_structure": "a calculated one from the Alexandria database"}, "values": {"sites": {"Ir1": {"isomer_shift_mm_per_s": 0.79, "quadrupole_splitting_mm_per_s": -0.55, "Vzz_1e21_V_per_m2": -3.37, "asymmetry": 0.6, "Vzz_axis": "along b"}, "Ir2": {"isomer_shift_mm_per_s": 0.97, "quadrupole_splitting_mm_per_s": -0.74, "Vzz_1e21_V_per_m2": -4.81, "asymmetry": 0.01, "Vzz_axis": "along a"}, "Ir3": {"isomer_shift_mm_per_s": 0.86, "quadrupole_splitting_mm_per_s": -0.36, "Vzz_1e21_V_per_m2": -2.25, "asymmetry": 0.38, "Vzz_axis": "along a"}}, "mean_isomer_shift_mm_per_s": 0.87}, "ground_state": {"method": "r²SCAN", "program": "dft", "energy_above_hull_meV_per_atom": 19, "magnetic_order": "none"}, "notes_on_the_results": {"notes": ["The parameters are for atoms at rest. Velocities are for the γ ray of 73 keV. The splitting has the sign of eQVzz, for the ground level's tabulated quadrupole moment Q of +751 mb (Stone, IAEA, INDC(NDS)-0833, 2021). A site's number counts its element's sites in the structure's order.", "At Ir3, a coarser mesh of k-points changes the quadrupole splitting by 0.02 mm/s.", "By Löwdin's projections in the DFT code, Ir1's d orbitals hold 7.91 electrons, and dxy + dx²−y² − (dxz + dyz)/2 − dz² is −0.01, with z along the axis of Vzz; Ir2's d orbitals hold 7.89 electrons, and dxy + dx²−y² − (dxz + dyz)/2 − dz² is +0.02, with z along the axis of Vzz; Ir3's d orbitals hold 7.90 electrons, and dxy + dx²−y² − (dxz + dyz)/2 − dz² is +0.01, with z along the axis of Vzz. These counts move charge from anions to cations, so they compare only between sites with like neighbours, and to about 0.03 electron. A positive imbalance makes Vzz more positive, but uneven p orbitals, which aren't counted, often outweigh it.", "The isomer shift is against Ir metal, from the density at the nucleus by a straight line that is fitted to the measured shifts of 7 sites. So few sites make the known error itself unsure, and five of them are complex ions, which we calculated in salts of our own choice."]}, "run_times": {"this_property": ["r²SCAN single point with electric field gradients (8 atoms, 3,150 k-points): 2.4 min on 4 vCPUs (Intel Xeon).", "r²SCAN single point with electric field gradients on a coarser k-mesh as a check (8 atoms, 1,408 k-points): 1.9 min on 4 vCPUs (Intel Xeon).", "r²SCAN single point (8 atoms, 700 k-points): 34 s on 4 vCPUs (AMD EPYC).", "Together these used 19 vCPU-minutes."]}}